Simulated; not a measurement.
{"formula": "VNi14Cu", "space_group": "P4/mmm", "property": "magnetocrystalline anisotropy and orbital moments", "method": {"name": "r²SCAN with spin–orbit coupling, in the projected form, by second variation, summed by tetrahedra, without the spins' canting", "program": "dft", "known_error": "On 20 ferromagnetic metals in our tests, given their measured structures and orders, it had the measured easy direction for 16 and the anisotropy constant within a factor of two for 10, but another order can reverse its sign. r²SCAN has no unique form for spins that can tilt. On 60 random magnets with small cells, in the DFT code but with smearing, older PAW data and coarser k-meshes, the spin–orbit part in its multicollinear form, which we trust less, differed from the projected form's by a median of 21%, and had the other sign for 6."}, "notes": ["The anisotropy is for 0 K, and includes the dipolar energy. We haven't tested the orbital moments against measurements.", "The remaining notes are on the crystal's structure and ground state.", "r²SCAN can give a metal moments that are too large, or that the real one lacks, and can choose the wrong order."], "values": {"anisotropy_constant_MJ_per_m3": -0.11, "anisotropy_energy_meV_per_magnetic_atom": -0.0088, "easy_plane_at_right_angles_to": "c", "direction_is_clear_of_the_k_point_error": true, "field_that_turns_it_out_of_the_plane_T": 0.52, "spin_magnetisation_T": 0.51, "orbital_moments_μB": {"spins along c": {"V": -0.013, "Ni1": 0.075, "Ni2": 0.071, "Ni3": 0.047, "Ni4": 0.02, "Ni5": 0.04, "Cu": -0.001}, "spins along a": {"V": -0.01, "Ni1": 0.071, "Ni2": 0.077, "Ni3": 0.048, "Ni4": 0.029, "Ni5": 0.038, "Cu": 0.003}}}, "structure": {"cell": {"a": 4.949, "c": 6.967}, "sites": [["V", "1a", 0, 0, 0], ["Ni", "1b", 0, 0, 0.5], ["Ni", "1d", 0.5, 0.5, 0.5], ["Ni", "2e", 0, 0.5, 0.5], ["Ni", "2f", 0, 0.5, 0], ["Ni", "8r", 0.2494, 0.2494, 0.2515], ["Cu", "1c", 0.5, 0.5, 0]], "relaxed_in": "r²SCAN", "starting_structure": "a calculated one from the Alexandria database"}, "ground_state": {"method": "r²SCAN", "program": "dft", "energy_above_hull_meV_per_atom": 37, "magnetic_order": "ferrimagnetic"}, "notes_on_the_results": {"notes": ["In the calculated order, spins are opposed in all of the Ni5–V pairs at 2.47 Å and in none of the Ni1–Ni3 pairs at 2.47 Å. An element's sites are numbered as they come in the structure. The real crystal's pattern can be another.", "Spin–orbit coupling is added to the collinear state by second variation. In r²SCAN the spin moments within atomic spheres are V −0.65, Ni1 0.98, Ni2 0.76, Ni3 0.76, Ni4 0.41, Ni5 0.62 μB. The magnetic atoms are taken to be those of V, Ni1, Ni2, Ni3 and Ni5.", "The spins lie in the plane at right angles to c. Along c they cost 0.0088 meV per magnetic atom more, so K = −0.107 MJ/m³, to within about 0.036 from the k-points and how they are summed.", "In meV per magnetic atom, the energy along a less that along c is made of −0.0091 from spin–orbit coupling in second variation with smearing, +0.0024 from removing the smearing and −0.0020 from the dipolar fields between the atoms (without a sample's shape). Half the change in each element's spin–orbit energy is V −0.0007, Ni −0.0076, Cu −0.0005. That splits what two elements cause together equally between them, and would add up to the first part if second order were exact.", "Orbital moments are means over a site's atoms, projected on orthogonalised (Löwdin) atomic orbitals, in second variation, and positive where parallel to the atom's spin.", "As a magnet it has no easy axis, and so no magnetic hardness.", "The dipolar part is summed over the spin density of the run without spin–orbit coupling. It leaves out each atom's field on itself, taking an atom to be all the points that lie nearest to it.", "In its projected form, r²SCAN sees the spin density only along the direction that is being tested, so a tilt of the spins away from that direction has no exchange field. Symmetry lets the spins cant when they lie along some of these directions. The projected form leaves out the energy of that canting, which can exceed the whole anisotropy, and reverse its sign.", "The finest k-mesh has 1,728 points. The directions' energies are summed on it by tetrahedra, which have no smearing but converge more slowly with the k-mesh. The density, the spin and orbital moments and the elements' shares have a Gaussian smearing of 0.1 eV. The PAW data and the cutoff, of 528 eV, are the defaults of the DFT code."]}, "run_times": {"this_property": ["r²SCAN single point (16 atoms, 216 k-points, spin-polarised): 19 s on 8 vCPUs (Intel Xeon).", "NumPy and SciPy, dipolar sum over the spin density: 5 s on 8 vCPUs (Intel Xeon).", "r²SCAN single point with force-theorem magnetic anisotropy, continued from the converged state (16 atoms, 216 k-points, 1,728-point k-mesh for the non-self-consistent bands, spin-polarised): 2.5 min on 8 vCPUs (Intel Xeon).", "Together these used 23 vCPU-minutes."]}}